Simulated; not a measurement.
{"formula": "AgSc2S4", "space_group": "Fd-3m", "property": "electric field gradients and quadrupole couplings", "method": {"name": "r²SCAN", "program": "dft", "known_error": "In our tests on 74 crystals, 83 quadrupole couplings of various elements lay typically 10% from the measured ones, and within 25% four times in five, though small ones can be far off."}, "notes": ["The gradients are for atoms at rest. Vzz is the tensor's principal value of largest size. A coupling is the size of eQVzz/h, for the isotope's tabulated quadrupole moment Q (Stone, IAEA, INDC(NDS)-0833, 2021)."], "caution": "Some of these results are doubtful; see the notes after them.", "values": {"sites": {"Ag": {"Vzz_1e21_V_per_m2": 0.0}, "Sc": {"Vzz_1e21_V_per_m2": -0.58, "asymmetry": 0.0, "Vzz_axis": "along ⟨111⟩", "isotope": "45Sc", "quadrupole_coupling_size_MHz": 3.09, "highest_NQR_line_MHz": 0.662}, "S": {"Vzz_1e21_V_per_m2": 4.78, "asymmetry": 0.0, "isotope": "33S", "quadrupole_coupling_size_MHz": 8.03, "highest_NQR_line_MHz": 4.01}}}, "structure": {"origin_choice": 2, "cell": {"a": 10.68}, "sites": [["Ag", "8a", 0.125, 0.125, 0.125], ["Sc", "16d", 0.5, 0.5, 0.5], ["S", "32e", 0.2594, 0.2594, 0.2594]], "relaxed_in": "r²SCAN", "starting_structure": "a calculated one from the Alexandria database"}, "ground_state": {"method": "r²SCAN", "program": "dft", "energy_above_hull_meV_per_atom": 75, "magnetic_order": "none"}, "notes_on_the_results": {"notes": ["Among the atoms of Sc, Vzz lies along 4 different directions.", "At S, a coarser mesh of k-points may change the gradient by up to a quarter, or by 0.04 × 10²¹ V/m² where it is small."]}, "run_times": {"this_property": ["r²SCAN single point with electric field gradients, 2 runs (14 atoms): 11 s (7×7×7 k-mesh) and 16 s (9×9×9 k-mesh) on 4 vCPUs (AMD EPYC)."]}}